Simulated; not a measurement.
{"formula": "BaPdScSe3", "space_group": "Pnma", "property": "band gap", "method": {"name": "HSE06, without phonons or spin–orbit coupling", "program": "dft", "known_error": "In our tests HSE06 closed several narrow gaps, of up to 0.3 eV, and an optical one of 0.75 eV. A zero can also be false where the real crystal has a lower symmetry."}, "notes": ["The calculation keeps the crystal's symmetry, so it could miss a gap that needs orbitals or charges to order, or atoms to pair."], "structure": {"cell": {"a": 13.903, "b": 4.09, "c": 10.47}, "sites": [["Ba", "4c", 0.2307, 0.25, 0.0468], ["Pd", "4c", 0.5018, 0.25, 0.5875], ["Sc", "4c", 0.0228, 0.25, 0.3352], ["Se", "4c", 0.0931, 0.25, 0.5741], ["Se", "4c", 0.3565, 0.25, 0.7652], ["Se", "4c", 0.404, 0.25, 0.3695]], "relaxed_in": "r²SCAN+rVV10", "starting_structure": "a calculated one from the Open Quantum Materials Database"}, "values": {"band_gap_eV": 0.0}, "ground_state": {"method": "r²SCAN+rVV10", "program": "dft", "energy_above_hull_meV_per_atom": 51, "band_gap_eV": 0.0, "magnetic_order": "none"}, "run_times": {"this_property": ["HSE06 single point with band energies (24 atoms, 32 k-points, bands at 3 k-points): 62 s on 32 vCPUs (AMD EPYC).", "HSE06 single point (24 atoms, 32 k-points): 47 s on 32 vCPUs (AMD EPYC).", "Together these used 58 vCPU-minutes."]}}